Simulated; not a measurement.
{"formula": "Li3SmY2S6", "space_group": "C2/m", "property": "relaxed structure and formation energy", "method": {"name": "r²SCAN", "program": "our DFT code", "known_error": "On compounds of trivalent lanthanides with 4f in the core in our tests, it missed measured volumes by 1.5% and five formation enthalpies by 0.1 eV per atom on average. Its competing phases and elements may have used any of our builds. Put on one zero, their energies agreed within 0.13 meV per atom in nine of ten, but about one magnetic run in fifty ended in another state."}, "notes": ["A learned potential took the relaxation's first steps, and DFT finished it. No distortion of lower symmetry was looked for, except any that an order of spins or orbitals brings, so the crystal may be unstable against one.", "The hull is built from a list of measured and predicted phases of these elements, in the same method. Most of those were relaxed by a learned potential and then loosely by DFT, which in a few left the potential's cell as it was.", "A label such as Li1 counts that element's sites, in the structure's order.", "Our list of phases has no other structure of this formula, so none was compared.", "Sm is calculated as trivalent, with its 4f electrons held in the core, so their moment and levels are left out. Its PAW file is pslibrary's, regenerated with an added f projector that was set by agreement with VASP.", "Holding 4f in the core leaves false steps in formation energy from one lanthanide to the next. The energy above the hull mostly cancels these steps. A frozen 4f shell overstates the lanthanides' contraction. In our r²SCAN tests against measured cells, insulators' volumes were typically 2% too large with Pr or Nd and 1 to 2% too small with Dy to Tm, against 0.5% too large with Y, La or Lu. Sm's empty 4f level may really lie below the conduction band, and narrow the gap.", "The gap in r²SCAN is usually too narrow, unless a real 4f level lies inside it."], "structure": {"cell": {"a": 6.823, "b": 11.82, "c": 6.589, "beta": 110.16}, "sites": [["Li", "2a", 0, 0, 0], ["Li", "4g", 0, 0.3305, 0], ["Sm", "2d", 0, 0.5, 0.5], ["Y", "4h", 0, 0.1665, 0.5], ["S", "4i", 0.2449, 0, 0.7515], ["S", "8j", 0.2472, 0.1694, 0.2494]], "relaxed_in": "r²SCAN", "before_relaxation": {"source": "a calculated one from the Alexandria database", "space_group": "C2/m", "cell": {"a": 6.835, "b": 11.844, "c": 6.592, "beta": 110.16}, "sites": [["Li", "2a", 0, 0, 0], ["Li", "4g", 0, 0.3309, 0], ["Sm", "2d", 0, 0.5, 0.5], ["Y", "4h", 0, 0.1665, 0.5], ["S", "4i", 0.2454, 0, 0.7528], ["S", "8j", 0.2471, 0.1693, 0.2482]]}}, "values": {"formation_energy_eV_per_atom": -2.107, "energy_above_hull_meV_per_atom": 1, "band_gap_eV": 2.3, "gap_is_direct": false, "least_direct_gap_eV": 2.76, "density_g_per_cm3": 3.6, "volume_Å3_per_atom": 20.78, "magnetic_order_without_4f_moments": "none", "dimensions_of_bonding": 3, "is_polar": false, "nearest_neighbours_Å": {"Li–S": 2.69, "Y–S": 2.74, "Sm–S": 2.78}, "neighbours": {"Li1": "6 S (2 at 2.71 and 4 at 2.76 Å) [LiS₆ octahedron]", "Li2": "6 S (2 at 2.69, 2 at 2.76 and 2 at 2.79 Å) [LiS₆ octahedron]", "Sm": "6 S (4 at 2.78 and 2 at 2.79 Å) [SmS₆ octahedron]", "Y": "6 S at 2.74 Å [YS₆ octahedron]", "S1": "3 Li (1 at 2.71 and 2 at 2.79 Å), 2 Y at 2.74 Å and 1 Sm at 2.79 Å", "S2": "3 Li (1 at 2.69 and 2 at 2.76 Å), 2 Y at 2.74 Å and 1 Sm at 2.78 Å"}, "shortest_distances_of_other_pairs_Å": {"Li–Y": 3.82, "Li–Sm": 3.84, "Li–Li": 3.91, "Y–Y": 3.94, "Sm–Y": 3.94}, "lowest_mixture_of_other_formulas": [{"formula": "LiYS2", "space_group": "R-3m", "share_of_atoms": 0.667, "formation_energy_eV_per_atom": -2.123, "structure_is_from": "the Materials Project"}, {"formula": "LiSmS2", "space_group": "R-3m", "share_of_atoms": 0.333, "formation_energy_eV_per_atom": -2.078, "structure_is_from": "the Materials Project"}], "energy_above_that_mixture_meV_per_atom": 1}, "notes_on_the_results": {"notes": ["Through its 6 S, each Li shares edges with 6 Li, 2 Sm and 4 Y, and corners with 2 Sm and 4 Y. Through its 6 S, Sm shares edges with 6 Li and 6 Y, and corners with 6 Li. Through its 6 S, Y shares edges with 6 Li, 3 Sm and 3 Y, and corners with 6 Li.", "The formation energy is relative to bcc Li, rhombohedral Sm, hcp Y (ferromagnetic in r²SCAN, unlike the real metal; the moments lower that metal by about 40 meV per Y atom) and orthorhombic S₈.", "No moments survive from a start with parallel spins.", "The band gap is indirect, from Γ to the zone-boundary point k = (0, 1, 0). The least direct gap lies at the zone-boundary point k = (0.5, 0.5, −0.5). Here k is in the reciprocal axes of the conventional cell."]}, "run_times": {"relaxation_and_ground_state": ["The learned potential PET-OMat, first guess at the structure, which DFT may not use (12 atoms): 11 s on 4 vCPUs (AMD EPYC).", "Our DFT code, r²SCAN single point, 2 runs (12 atoms): 21 s (36 k-points, spin-polarised) and 23 s (180 k-points) on 4 vCPUs (Intel Xeon).", "Our DFT code, r²SCAN relaxation (12 atoms, 36 k-points, 6 steps): 18 s on 4 vCPUs (Intel Xeon).", "Our DFT code, r²SCAN single point with band energies (12 atoms, 36 k-points, bands at 97 k-points): 13 s on 16 vCPUs (Intel Xeon).", "Our DFT code, r²SCAN single point with band energies, 3 runs (12 atoms, 36 k-points): from 12 s (bands at 17 k-points) to 26 s (bands at 47 k-points) on 4 vCPUs (Intel Xeon), summing to 61 s.", "Together these used 12 vCPU-minutes."]}}